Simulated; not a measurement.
{"formula": "ScIrZn2", "space_group": "Pmmn", "property": "plasma frequency and Fermi velocity", "method": {"name": "r²SCAN", "program": "The DFT code and BoltzTraP2 26.3.1", "known_error": "In our tests on 28 metals, its plasma frequencies missed the measured ones by 13% in the median and were mostly too high, most of all in the magnets Fe and FeSn, at 1.7 and 2.6 times the measured."}, "notes": ["BoltzTraP2 interpolated the bands from 1881 irreducible k-points. The sums over the Fermi surface are at 300 K, without spin–orbit coupling. The plasma frequency is Drude's, unscreened. All electrons are taken to have one mean free path λ, which isn't calculated. Correlations that make electrons heavier are left out."], "values": {"plasma_frequency_eV": 4.17, "rms_fermi_velocity_1e5_m_per_s": 4.79, "resistivity_times_mean_free_path_1e-16_ohm_m2": 15.2, "lowest_plasma_frequency_eV": 3.99, "highest_plasma_frequency_eV": 4.29, "resistivity_times_mean_free_path_along_best_axis_1e-16_ohm_m2": 14.3, "resistivity_times_mean_free_path_along_worst_axis_1e-16_ohm_m2": 16.9}, "structure": {"origin_choice": 2, "cell": {"a": 4.548, "b": 5.547, "c": 4.834}, "sites": [["Sc", "2a", 0.25, 0.25, 0.1415], ["Ir", "2b", 0.25, 0.75, 0.1842], ["Zn", "4e", 0.25, 0.5066, 0.6601]], "relaxed_in": "r²SCAN", "starting_structure": "a calculated one from the Alexandria database"}, "ground_state": {"method": "r²SCAN", "program": "dft", "energy_above_hull_meV_per_atom": 77, "magnetic_order": "none"}, "notes_on_the_results": {"notes": ["The plasma frequency is 4.29 eV along b, 4.22 along a and 3.99 along c, with a root mean square of 4.17. On their own k-mesh, these sums have 0.44 states per eV and atom at the Fermi level.", "The resistivity times λ is 14.3 × 10⁻¹⁶ Ω m² along b, 14.8 along a and 16.9 along c, with a harmonic mean of 15.2."]}, "run_times": {"this_property": ["r²SCAN single point with band energies (8 atoms, 360 k-points, bands at 112 k-points): 17 s on 4 vCPUs (AMD EPYC).", "r²SCAN single point with band energies, 6 runs (8 atoms, 360 k-points): from 8 s (bands at 288 k-points) to 24 s (bands at 1,881 k-points) on 16 vCPUs (Intel Xeon), summing to 89 s.", "BoltzTraP2, band interpolation and Boltzmann transport, 4 runs (8 atoms): from 5 s (4 bands, 112 irreducible k-points) to 21 s (5 bands, 1,881 irreducible k-points) on 4 vCPUs (AMD EPYC), summing to 39 s.", "Together these used 27 vCPU-minutes."]}}